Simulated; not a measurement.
{"formula": "NiFe5O8", "space_group": "C2/m", "property": "lattice thermal conductivity", "of": {"temperature_K": 300}, "method": {"name": "harmonic phonons by finite displacements in r²SCAN+U", "program": "Our DFT code for the forces and phonopy 4.13 for the interpolation, with our own scripts for the force constants and sums", "known_error": "In our tests of r²SCAN, 11 of 136 crystals with a measured structure had an imaginary mode, and in 7 crystals whose lowest mode was at 20i to 73i cm⁻¹, VASP's lay within 9 cm⁻¹ of it."}, "notes": ["Wavevectors q are in the reciprocal axes of the conventional cell.", "The remaining notes are on the crystal's structure and ground state.", "In our tests on oxides, the gap in r²SCAN with a U missed measured ones by 0.5 eV on average, and was about as often too wide as too narrow.", "r²SCAN+U can choose the wrong magnetic order, or give one to a crystal that really has none.", "With a U, an order of the d orbitals can distort a crystal far more than it really does."], "caution": "Some of these results are doubtful; see the notes after them.", "structure": {"cell": {"a": 10.283, "b": 5.962, "c": 5.895, "beta": 124.98}, "sites": [["Ni", "2a", 0, 0, 0], ["Fe", "2c", 0, 0, 0.5], ["Fe", "4f", 0.25, 0.25, 0.5], ["Fe", "4i", 0.38, 0, 0.1292], ["O", "4i", 0.2468, 0, 0.2603], ["O", "4i", 0.2522, 0, 0.7374], ["O", "8j", 0.0107, 0.244, 0.2602]], "relaxed_in": "r²SCAN+U (U = 2.4 eV on Ni and 2.5 eV on Fe)", "starting_structure": "a calculated one from the Materials Project"}, "values": {"conductivity_W_per_m_K": null}, "ground_state": {"method": "r²SCAN+U", "program": "our DFT code", "energy_above_hull_meV_per_atom": 0, "magnetic_order": "ferrimagnetic"}, "notes_on_the_results": {"notes": ["No conductivity was calculated, since the Boltzmann equation needs every phonon to be real.", "There are imaginary modes at 6 of the 6 wavevectors that were calculated. The lowest calculated mode is 661i cm⁻¹ at the zone-boundary point q = (1, 0, 0). It has 73% of its kinetic energy on O and 27% on Fe. O moves furthest. So the crystal, as calculated, would distort at 0 K. But the noise in the force constants is put at 0.20 eV/Å², far above the usual. With a Hubbard U that can mean that the slightest shifts rearrange the electrons, so that the forces aren't proportional to them. The size of that frequency then means little.", "With a Hubbard U, so large an imaginary mode, beside unusually noisy force constants, probably means that the electrons' calculated state is itself unstable, or nearly so, to an order of charges or orbitals that its cell or symmetry leaves out. It then doesn't show that the real crystal distorts. So none of its frequencies counts as a value.", "Its d or f orbitals are ordered, and how its modes split depends on which of their states the search found.", "The remaining notes are on the crystal's structure and ground state.", "The crystal's relaxation began in space group R-3m with 14 atoms in the primitive cell, and didn't keep that symmetry."]}, "run_times": {"this_property": ["Our DFT code, r²SCAN+U single point, 120 runs (spin-polarised): from 26 s (14 atoms, 384 k-points) to 5.1 min (28 atoms, 192 k-points) on 16 vCPUs (AMD EPYC), summing to 6.1 h.", "Our DFT code, PBEsol+U single point, 4 runs (14 atoms, spin-polarised): from 7 s (48 k-points, light settings) to 17 s (4×4×4 k-mesh) on 4 vCPUs (AMD EPYC), summing to 43 s.", "Our DFT code, PBEsol+U single point (14 atoms, 384 k-points, spin-polarised): 18 s on 16 vCPUs (AMD EPYC).", "Our DFT code, PBEsol+U search for the lowest filling of the orbitals, 2 runs (14 atoms, 16 k-points, spin-polarised, light settings): 6 s to 2.1 min each on 4 vCPUs (AMD EPYC).", "Our DFT code, PBEsol+U relaxation, 2 runs (14 atoms, spin-polarised): 20 s (294 k-points, 2 steps) and 23 s (5×5×5 k-mesh, 9 steps) on 16 vCPUs (AMD EPYC).", "Our DFT code, PBEsol+U single point with band energies, 3 runs (14 atoms, 294 k-points, spin-polarised): from 14 s (bands at 26 k-points) to 25 s (bands at 240 k-points) on 16 vCPUs (AMD EPYC), summing to 54 s.", "Our DFT code, PBEsol+U DFPT permittivity and Born charges with their ground state (14 atoms, 294 k-points, further k-points of its own for the field's response, spin-polarised): 3.9 min on 16 vCPUs (AMD EPYC).", "phonopy, phonon spectrum and thermal properties from given force constants (14 atoms): 5 s on 4 vCPUs (AMD EPYC).", "phonopy, phonon density of states from given force constants (14 atoms): 3 s on 4 vCPUs (AMD EPYC).", "Together these used 99 vCPU-hours."]}}